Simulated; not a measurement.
{"formula": "KZrPS5", "space_group": "C2/m", "property": "refractive index and optical absorption", "method": {"name": "r²SCAN+rVV10 by independent particles, moved to HSE06's gap, without excitons, local fields, phonons or spin–orbit coupling", "program": "dft", "known_error": "In our tests on 54 crystals with direct gaps over 1.2 eV, it missed the refractive index measured below the gap by 3% on average, while Abbe numbers were about a quarter too high, and absorption near the edge was often only half the measured."}, "notes": ["The onsets share the error of HSE06's gap. In our tests on 150 semiconductors to which it gave 1 to 4 eV, HSE06 missed the measured gap by 0.3 eV on average, and was up to about 1 eV too narrow in ionic ones.", "Coordinates of k are in the reciprocal axes of the conventional cell.", "The remaining notes are on the crystal's structure and ground state.", "The gap in r²SCAN+rVV10 is typically 20 to 30% too narrow, by our tests."], "structure": {"cell": {"a": 17.872, "b": 7.443, "c": 6.305, "beta": 98.11}, "sites": [["K", "4i", 0.2261, 0, 0.2298], ["Zr", "4g", 0, 0.2282, 0], ["P", "4i", 0.363, 0, 0.7793], ["S", "4i", 0.0633, 0, 0.8139], ["S", "4i", 0.2509, 0, 0.7415], ["S", "4i", 0.4093, 0, 0.1043], ["S", "8j", 0.092, 0.2775, 0.3482]], "relaxed_in": "r²SCAN+rVV10", "starting_structure": "a guess, made by putting other elements into another crystal's structure, and relaxing or resizing it with learned potentials"}, "values": {"refractive_index_at_long_wavelengths": 2.24, "electronic_permittivity": 5.04, "refractive_index_at_589_nm": 2.39, "refractive_index_at_589_nm_by_polarisation": {"at 13° from c": 2.28, "at 21° from a": 2.39, "along b": 2.5}, "birefringence_at_long_wavelengths": 0.152, "birefringence_at_589_nm": 0.218, "abbe_number": 9.4, "onset_of_direct_absorption_at_1_per_μm_eV": 2.94, "onset_above_band_gap_eV": 0.26, "onset_of_direct_absorption_at_10_per_μm_eV": 3.1, "direct_absorption_at_589_nm_per_μm": 0, "efficiency_of_an_ideal_solar_cell_0.5_μm_thick_by_direct_absorption_percent": 4.9}, "ground_state": {"method": "r²SCAN+rVV10", "program": "dft", "energy_above_hull_meV_per_atom": 0, "magnetic_order": "none"}, "notes_on_the_results": {"notes": ["Every transition is moved up by 0.66 eV, which makes the least direct gap 2.84 eV, as in HSE06. The band gap in HSE06 is 2.68 eV, and without phonons nothing is absorbed between the two.", "The transition across r²SCAN+rVV10's least direct gap, at the zone-boundary point k = (1, 0, 0), is forbidden or nearly so: its Kane energy 2|p|²/m is under 0.01 eV. The first transition at that point whose mean Kane energy is 1 eV or more lies 0.54 eV higher.", "The polarisations' onsets lie close together: their spread, from where one reaches 1 per μm to where all do, is 0.07 eV.", "Up to 10 eV, the mean ε₂, smoothed by 0.1 eV, has 5 peaks, of which the lowest in energy and the most prominent are 3.8 at 3.7 eV, 6.3 at 7.1 eV, 6.2 at 7.9 eV and 5.9 at 9.6 eV.", "Sunlight (AM1.5G) offers 4.2 mA/cm² above the band gap of 2.68 eV, of which a film 500 nm thick on a mirror, with no reflection at its front, absorbs 2.3 by direct transitions. With only the radiative loss of a perfect absorber with that gap, a film's efficiency would be 4.9%."]}, "run_times": {"this_property": ["HSE06 single point with band energies (16 atoms, 30 k-points, bands at 6 k-points): 22 s on 16 vCPUs (AMD EPYC).", "r²SCAN+rVV10 single point with independent-particle optics (16 atoms, 48 k-points, 141 bands, k·p interpolation between the k-points): 78 s on 4 vCPUs (AMD EPYC).", "r²SCAN+rVV10 single point with independent-particle optics (16 atoms, 48 k-points, 1 k-point for the optics, 39 empty bands): 46 s on 4 vCPUs (AMD EPYC).", "Together these used 14 vCPU-minutes."]}}